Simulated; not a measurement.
{"formula": "HfCoZn3", "space_group": "P2_1/m", "property": "electric field gradients and quadrupole couplings", "method": {"name": "r²SCAN", "program": "dft", "known_error": "In our tests on 74 crystals, 83 quadrupole couplings of various elements lay typically 10% from the measured ones, and within 25% four times in five, though small ones can be far off."}, "notes": ["The gradients are for atoms at rest. Vzz is the tensor's principal value of largest size. A coupling is the size of eQVzz/h, for the isotope's tabulated quadrupole moment Q (Stone, IAEA, INDC(NDS)-0833, 2021). A site's number counts its element's sites in the structure's order.", "Spin–orbit coupling is left out, which can move the gradients at and beside Hf. In our tests it moved some heavy elements' by next to nothing, and Bi's in Bi₂Se₃ by over half.", "The remaining notes are on the crystal's structure and ground state.", "r²SCAN puts the magnetic metals Cr, Fe and Co too low in energy beside many of their compounds, so one that has been made can seem unstable, most of all where that element is among its competing phases."], "caution": "Some of these results are doubtful; see the notes after them.", "structure": {"cell": {"a": 4.76, "b": 4.975, "c": 6.614, "beta": 109.67}, "sites": [["Hf", "2e", 0.0976, 0.25, 0.3896], ["Co", "2e", 0.6709, 0.25, 0.5314], ["Zn", "2e", 0.0418, 0.25, 0.8964], ["Zn", "4f", 0.4883, 0.5017, 0.1916]], "relaxed_in": "r²SCAN", "starting_structure": "a calculated one from the Alexandria database"}, "values": {"sites": {"Hf": {"Vzz_1e21_V_per_m2": 27.3, "asymmetry": 0.17, "isotope": "177Hf", "quadrupole_coupling_size_MHz": 2222, "highest_NQR_line_MHz": 475}, "Co": {"Vzz_1e21_V_per_m2": 4.41, "asymmetry": 0.42, "Vzz_axis": "towards a neighbouring Hf", "isotope": "59Co", "quadrupole_coupling_size_MHz": 44.8, "highest_NQR_line_MHz": 9.43}, "Zn1": {"Vzz_1e21_V_per_m2": -5.42, "asymmetry": 0.32, "isotope": "67Zn", "quadrupole_coupling_size_MHz": 16.0, "highest_NQR_line_MHz": 4.7}, "Zn2": {"Vzz_1e21_V_per_m2": 2.88, "asymmetry": 0.77, "isotope": "67Zn", "quadrupole_coupling_size_MHz": 8.51, "highest_NQR_line_MHz": 2.34}}}, "ground_state": {"method": "r²SCAN", "program": "dft", "energy_above_hull_meV_per_atom": 40, "magnetic_order": "none"}, "notes_on_the_results": {"notes": ["By Löwdin's projections, Co's d orbitals hold 8.09 electrons, and dxy + dx²−y² − (dxz + dyz)/2 − dz² is +0.04, with z along the axis of Vzz. These counts move charge from anions to cations, so they compare only between sites with like neighbours, and to about 0.03 electron. A positive imbalance makes Vzz more positive, but uneven p orbitals, which aren't counted, often outweigh it.", "At Hf, Zn1 and Zn2, a coarser mesh of k-points may change the gradient by up to a quarter, or by 0.04 × 10²¹ V/m² where it is small."]}, "run_times": {"this_property": ["r²SCAN single point with electric field gradients, 2 runs (10 atoms): 35 s (1,260 k-points) and 74 s (2,772 k-points) on 16 vCPUs (AMD EPYC).", "r²SCAN single point (10 atoms, 616 k-points): 29 s on 16 vCPUs (AMD EPYC).", "Together these used 37 vCPU-minutes."]}}